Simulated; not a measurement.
{"formula": "C14H18Cl4MoN2", "space_group": "C2/m", "property": "Bader charges", "method": {"name": "r²SCAN+rVV10, with Bader's analysis of the density", "program": "our DFT code", "known_error": "In our tests on over 100 crystals, our DFT code's and VASP's mean charges of an element differed by 0.01 e in the median, and by about 0.3 e at most, in perchlorates, where our DFT code's match a calculation with all the electrons."}, "notes": ["Sites are numbered by element in the order of the structure's list, and are given only where an element's atoms differ by 0.05 e or more.", "A Bader charge is not an oxidation state: in a salt it's usually smaller, and in an alloy it also counts how the atoms share the space.", "Our own script averages the atoms' charges, and gives any maximum of the density on a bond between two like atoms of a non-metal or metalloid to those atoms.", "The remaining notes are on the crystal's structure and ground state.", "Without a U, the gap in r²SCAN+rVV10 of a compound with moments on an open d shell can be several times too narrow.", "r²SCAN+rVV10 can choose the wrong magnetic order, or give one to a crystal that really has none."], "caution": "The crystal's structure or ground state is in some doubt; see the notes after the results.", "structure": {"cell": {"a": 16.191, "b": 7.256, "c": 7.031, "beta": 98.05}, "sites": [["N", "4i", 0.1202, 0, 0.1864], ["H", "4i", 0.0645, 0, 0.4338], ["H", "4i", 0.1884, 0, 0.9595], ["H", "4i", 0.1949, 0, 0.6542], ["H", "4i", 0.3258, 0, 0.1627], ["H", "4i", 0.4145, 0, 0.8509], ["H", "8j", 0.1081, 0.3808, 0.4827], ["H", "8j", 0.1805, 0.3779, 0.1864], ["Mo", "2a", 0, 0, 0], ["C", "4i", 0.1235, 0, 0.3783], ["C", "4i", 0.1931, 0, 0.1144], ["C", "4i", 0.1978, 0, 0.5016], ["C", "4i", 0.2694, 0, 0.2291], ["C", "4i", 0.2737, 0, 0.4295], ["C", "4i", 0.3519, 0, 0.7704], ["C", "4i", 0.3562, 0, 0.5561], ["Cl", "8j", 0.0482, 0.2283, 0.8053]], "relaxed_in": "r²SCAN+rVV10", "starting_structure": "a measured one from the Crystallography Open Database"}, "values": {"mean_charges_e": {"N": -1.36, "H": 0.06, "Mo": 2.02, "C": 0.14, "Cl": -0.57}, "charges_of_unlike_sites_e": {"H1": 0.11, "H2": 0.08, "H3": 0.07, "H4": 0.1, "H5": 0.05, "H6": 0.05, "H7": 0.0, "C1": 0.51, "C2": 0.49, "C3": -0.01, "C4": -0.02, "C5": -0.01, "C6": -0.02, "C7": 0.02}, "mean_basin_volumes_Å3": {"N": 12.1, "H": 6.1, "Mo": 11.9, "C": 10.1, "Cl": 30.2}}, "ground_state": {"method": "r²SCAN+rVV10", "program": "our DFT code", "energy_above_hull_meV_per_atom": 139, "magnetic_order": "ferromagnetic", "kind_of_order_is_decided_in_this_method": false}, "notes_on_the_results": {"notes": ["The remaining notes are on the crystal's structure and ground state.", "Its volume ends 7% smaller than in the measured structure from which it began. The calculation leaves out thermal and zero-point expansion.", "The magnetic order is undecided, since the lowest states are too close to rank with confidence. The spins lie 7.0 Å or more apart and hardly couple, so they would be paramagnetic at all but the lowest temperatures.", "The gap depends on the order: in r²SCAN+rVV10 and on the same k-points, another state, with opposed spins and no net moment, has a gap that is 0.06 eV wider."]}, "run_times": {"this_property": ["Our DFT code, r²SCAN+rVV10 single point with Bader charges (39 atoms, 98 k-points, spin-polarised): 45 s on 16 vCPUs (AMD EPYC)."]}}